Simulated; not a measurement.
{"formula": "Ce6OsBr10", "space_group": "P-1", "property": "effective masses", "method": {"name": "r²SCAN+U without spin–orbit coupling or phonons, as the bare bands' conductivity masses, averaged over each edge's carriers at 300 K", "program": "The DFT code and BoltzTraP2 26.3.1"}, "notes": ["A carrier's mass is the harmonic mean over directions.", "The distance to the next band is the least at one k-point, among the states within 0.1 eV of the edge.", "Spin–orbit coupling on its heavy atoms can change the masses markedly.", "The moments are held in their order, which a real crystal may have lost at 300 K. Another order, even of nearly the same energy, can halve or double a heavy mass.", "Values are capped at 50 mₑ. A heavier mass is only rough, and the interpolation's noise can make it far too light.", "These masses can depend strongly on the U, and with the same U two codes differed by a quarter in one of our tests. Real carriers in such a crystal may hop as small polarons, which are left out.", "The remaining notes are on the crystal's structure and ground state.", "In our tests on UO₂, CeO₂ and CeF₃, the gap in r²SCAN+U was about 1 to 3 eV too narrow (against the measured gaps in Chen and Kaltsoyannis, J. Phys. Chem. C 126, 11426, 2022; Lukens et al., Chemical Science, 2023; and Itoh et al., Journal of Luminescence, 2009).", "r²SCAN+U can choose the wrong magnetic order, or give one to a crystal that really has none."], "caution": "Some of these results are doubtful; see the notes after them.", "structure": {"cell": {"a": 7.762, "b": 9.519, "c": 9.509, "alpha": 109.54, "beta": 97.29, "gamma": 106.93}, "sites": [["Ce", "2i", 0.0257, 0.7007, 0.9025], ["Ce", "2i", 0.1272, 0.0485, 0.7581], ["Ce", "2i", 0.3812, 0.1519, 0.1994], ["Os", "1a", 0, 0, 0], ["Br", "2i", 0.0904, 0.3712, 0.8295], ["Br", "2i", 0.1925, 0.7348, 0.6392], ["Br", "2i", 0.2551, 0.0839, 0.4614], ["Br", "2i", 0.3648, 0.4701, 0.2826], ["Br", "2i", 0.45, 0.8251, 0.0782]], "relaxed_in": "r²SCAN+U (U = 1 eV on Ce)", "starting_structure": "a guess, made by putting other elements into another crystal's structure, and relaxing or resizing it with learned potentials"}, "values": {"electron_mass_mₑ": 38, "electron_masses_by_direction_mₑ": {"at 10° from [110]": 18, "at 10° from the normal to the ab plane": "over 50", "at 15° from [1−10]": "over 50"}, "electron_density_of_states_mass_mₑ": 12, "effective_density_of_conduction_states_at_300_K_per_cm3": 1e+21, "distance_to_the_next_conduction_band_of_its_spin_eV": 0.0, "hole_mass_mₑ": 17, "hole_masses_by_direction_mₑ": {"at 8° from c": 8.9, "at 17° from [1−10]": 20, "at 28° from the normal to the bc plane": "over 50"}, "hole_density_of_states_mass_mₑ": 7.0, "effective_density_of_valence_states_at_300_K_per_cm3": 4.7e+20, "distance_to_the_next_valence_band_of_its_spin_eV": 0.2}, "ground_state": {"method": "r²SCAN+U", "program": "dft", "energy_above_hull_meV_per_atom": 0, "magnetic_order": "antiferromagnetic", "kind_of_order_is_decided_in_this_method": false}, "notes_on_the_results": {"notes": ["Electrons: 17.7 mₑ at 10° from [110], 77 at 10° from the normal to the ab plane and 110 at 15° from [1−10], with a harmonic mean of 38.1. Their density-of-states mass, with all bands and valleys, is 11.9 mₑ. At the edge's own wavevector, the next band of its spin lies 0.06 eV higher. Among the states within 0.1 eV of the edge, that vertical distance falls to zero.", "Holes: 8.93 mₑ at 8° from c, 20.4 at 17° from [1−10] and 74 at 28° from the normal to the bc plane, with a harmonic mean of 17.2. Their density-of-states mass, with all bands and valleys, is 7.04 mₑ. At the edge's own wavevector, the next band of its spin lies 0.30 eV lower. Among the states within 0.1 eV of the edge, that vertical distance falls to about 0.20 eV.", "The conduction band may be cerium's 4f, which r²SCAN misplaces.", "The magnetic cell is twice as large as the crystal's primitive cell. That folds the bands, so the next band can be the same one, brought from another wavevector.", "The remaining notes are on the crystal's structure and ground state.", "The magnetic order is undecided, since the lowest states are too close to rank with confidence.", "The gap depends on the order: in r²SCAN+U and on the same k-points, another state, with a net moment of 8.0 μB per formula unit, has a gap that is 0.13 eV narrower."], "on_the_method": {"known_error": "We have no test on magnets or on bands as narrow as its electrons' and holes', whose masses depend strongly on the functional and the U, and whose real carriers often hop as small polarons."}}, "run_times": {"this_property": ["r²SCAN+U single point with band energies, 3 runs (34 atoms, 48 k-points, spin-polarised): from 19 min (bands at 31 k-points) to 45 min (bands at 320 k-points) on 16 vCPUs (Intel Xeon), summing to 1.7 h.", "r²SCAN+U single point with band energies (34 atoms, 48 k-points, bands at 71 k-points, spin-polarised): 11 min on 32 vCPUs (Intel Xeon).", "BoltzTraP2, band interpolation and Boltzmann transport (34 atoms, 44 bands, 70 irreducible k-points): 4 s on 4 vCPUs (AMD EPYC).", "Together these used 33 vCPU-hours."]}}